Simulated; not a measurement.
{"formula": "CaCoN", "space_group": "P4_2/mmc", "property": "effective masses", "method": {"name": "r²SCAN without spin–orbit coupling or phonons, as the bare bands' conductivity masses, averaged over each edge's carriers at 300 K", "program": "The DFT code and BoltzTraP2 26.3.1", "known_error": "We have no test on magnets, whose masses depend strongly on the functional."}, "notes": ["A carrier's mass is the harmonic mean over directions.", "The distance to the next band is the least at one k-point, among the states within 0.1 eV of the edge.", "The moments are held in their order, which a real crystal may have lost at 300 K. Another order, even of nearly the same energy, can halve or double a heavy mass.", "The remaining notes are on the crystal's structure and ground state.", "r²SCAN can choose the wrong magnetic order, or give one to a crystal that really has none."], "caution": "Some of these results are doubtful; see the notes after them.", "values": {"electron_mass_mₑ": 0.28, "electron_masses_by_direction_mₑ": {"in the ab plane": 5.0, "along c": 0.099}, "electron_density_of_states_mass_mₑ": 2.2, "effective_density_of_conduction_states_at_300_K_per_cm3": 8.1e+19, "distance_to_the_next_conduction_band_of_its_spin_eV": 0.1, "hole_mass_mₑ": 0.12, "hole_masses_by_direction_mₑ": {"in the ab plane": 0.26, "along c": 0.056}, "hole_density_of_states_mass_mₑ": 0.12, "effective_density_of_valence_states_at_300_K_per_cm3": 9.9e+17, "distance_to_the_next_valence_band_of_its_spin_eV": 0.15}, "structure": {"cell": {"a": 3.553, "c": 7.074}, "sites": [["Ca", "2e", 0, 0, 0.25], ["Co", "2b", 0.5, 0.5, 0], ["N", "2c", 0, 0.5, 0]], "relaxed_in": "r²SCAN", "starting_structure": "a calculated one, made by putting other elements into a structure from the Materials Project or the Crystallography Open Database and relaxing it with the learned potential PET-OMat"}, "ground_state": {"method": "r²SCAN", "program": "dft", "energy_above_hull_meV_per_atom": 0, "magnetic_order": "antiferromagnetic"}, "notes_on_the_results": {"notes": ["The gap of these bands, 0.19 eV, is well under HSE06's, 0.74, but HSE06 can overstate the gaps of such compounds, so either may be the nearer.", "The real crystal may be a metal, without these band edges.", "The magnetic cell is twice as large as the crystal's primitive cell. That folds the bands, so the next band can be the same one, brought from another wavevector.", "The remaining notes are on the crystal's structure and ground state.", "Calculated moments can open a gap as narrow as this crystal's in one that is really a metal, as r²SCAN's do in TaSe₂, though a real gap may also be wider."]}, "run_times": {"this_property": ["r²SCAN single point with band energies, 6 runs (12 atoms, 216 k-points, spin-polarised): from 8 s (bands at 39 k-points) to 31 s (bands at 320 k-points) on 16 vCPUs (AMD EPYC), summing to 1.9 min.", "BoltzTraP2, band interpolation and Boltzmann transport (12 atoms, 12 bands, 677 irreducible k-points): 17 s on 4 vCPUs (Intel Xeon).", "Together these used 32 vCPU-minutes."]}}